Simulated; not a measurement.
{"formula": "CuSe2Cl", "space_group": "P2_1/c", "property": "Seebeck coefficient against doping and temperature", "of": {"carriers": "electrons"}, "method": {"name": "Boltzmann equation at a constant relaxation time, on HSE06's bands with spin–orbit coupling, as our own script fitted them to its levels and r²SCAN's", "program": "The DFT code and BoltzTraP2 26.3.1", "known_error": "In our tests on 16 doped crystals with gaps under 1 eV in r²SCAN, it missed 66 measured coefficients by 20 μV/K in the median, and nine in ten by under 70."}, "notes": ["BoltzTraP2 interpolated the bands from 241 k-points that symmetry leaves distinct, and misses further points near the edges by about 5 meV.", "Each mass is that of one parabolic band with as many electrons and the same conductivity or Seebeck coefficient.", "The values without an axis are for grains of all orientations side by side. In so low a symmetry the axes are the conductivity's principal ones, which are found anew at each doping and temperature.", "While one sign of carrier conducts, the coefficient depends on how the relaxation time changes with energy, and not on its length. The second set of values has scattering in proportion to the density of states, which in doped crystals missed measurements by more, nearly always falling short, and sometimes had the wrong sign.", "Doping only moves the Fermi level in the static crystal's bands, which is crude at 10²¹ per cm³. Phonon drag and polarons are left out, and whether the crystal can be so doped or so heated isn't calculated.", "The remaining notes are on the crystal's structure and ground state.", "r²SCAN+rVV10 puts Cu's and Ag's filled d levels too high, so such a compound's gap is typically 0.6 to 1.1 eV too narrow, and can close."], "caution": "Some of these results are doubtful; see the notes after them.", "values": {"net_doping_per_cm3": [1e+18, 1e+19, 1e+20, 1e+21], "seebeck_coefficient_microvolt_per_K": {"300 K": [-488, -294, -129, -43], "600 K": [-602, -405, -220, -82], "900 K": [-668, -471, -279, -118]}, "seebeck_coefficient_with_scattering_by_density_of_states_microvolt_per_K": {"300 K": [-420, -227, -66, 1], "600 K": [-518, -322, -137, -31], "900 K": [-584, -387, -197, -64]}, "seebeck_coefficient_by_axis_microvolt_per_K": {"best conducting": {"300 K": [-488, -294, -130, -53], "600 K": [-606, -410, -226, -93], "900 K": [-676, -478, -287, -123]}, "second": {"300 K": [-494, -300, -136, -31], "600 K": [-605, -408, -221, -69], "900 K": [-666, -468, -275, -112]}, "third": {"300 K": [-473, -278, -106, -37], "600 K": [-572, -375, -189, -76], "900 K": [-642, -448, -258, -108]}}, "conductivity_over_relaxation_time_1e18_per_ohm_m_s": {"300 K": [0.03, 0.29, 2.6, 16], "600 K": [0.023, 0.23, 2.2, 15], "900 K": [0.019, 0.19, 1.8, 13]}, "conductivity_over_relaxation_time_by_axis_1e18_per_ohm_m_s": {"best conducting": {"300 K": [0.043, 0.42, 3.8, 25], "600 K": [0.034, 0.34, 3.2, 23], "900 K": [0.028, 0.28, 2.7, 22]}, "second": {"300 K": [0.033, 0.33, 3.0, 20], "600 K": [0.027, 0.27, 2.6, 17], "900 K": [0.022, 0.22, 2.1, 15]}, "third": {"300 K": [0.013, 0.13, 1.0, 3.6], "600 K": [0.0087, 0.085, 0.74, 3.5], "900 K": [0.0061, 0.06, 0.55, 3.4]}}, "undoped_seebeck_coefficient_microvolt_per_K": {"900 K": -370}, "undoped_seebeck_coefficient_with_scattering_by_density_of_states_microvolt_per_K": {"900 K": -790}, "undoped_seebeck_coefficient_by_axis_microvolt_per_K": {"best conducting": {"900 K": -516}, "second": {"900 K": -582}, "third": {"900 K": 273}}, "undoped_conductivity_over_relaxation_time_1e18_per_ohm_m_s": {"900 K": 0.00086}, "undoped_conductivity_over_relaxation_time_by_axis_1e18_per_ohm_m_s": {"best conducting": {"900 K": 0.0012}, "second": {"900 K": 0.00085}, "third": {"900 K": 0.00055}}, "undoped_carriers_of_each_sign_per_cm3": {"900 K": 3.3e+16}, "fermi_level_above_the_conduction_band_bottom_eV": {"300 K": [-0.08, -0.02, 0.07, 0.24], "600 K": [-0.23, -0.11, 0.02, 0.22], "900 K": [-0.41, -0.23, -0.04, 0.2]}, "conductivity_mass_in_electron_masses": {"300 K": [0.95, 0.96, 1.1, 1.7], "600 K": [1.2, 1.2, 1.3, 1.9], "900 K": [1.5, 1.5, 1.6, 2.1]}, "seebeck_mass_in_electron_masses": {"300 K": [0.96, 0.97, 1.1, 1.4], "600 K": [1.2, 1.2, 1.2, 1.4], "900 K": [1.3, 1.3, 1.3, 1.5]}, "highest_power_factor_over_relaxation_time_1e10_W_per_m_K2_s": {"300 K": 4.4, "600 K": 12, "900 K": 20}, "doping_at_that_power_factor_per_cm3": {"300 K": 2e+20, "600 K": 3e+20, "900 K": 5e+20}, "seebeck_coefficient_at_that_power_factor_microvolt_per_K": {"300 K": -93, "600 K": -139, "900 K": -155}, "with_a_coefficient_of_at_least_100_microvolt_per_K": {"highest_power_factor_over_relaxation_time_1e10_W_per_m_K2_s": {"300 K": 4.4}, "doping_at_that_power_factor_per_cm3": {"300 K": 2e+20}, "seebeck_coefficient_at_that_power_factor_microvolt_per_K": {"300 K": -101}}, "gap_of_these_bands_eV": 1.52}, "structure": {"cell": {"a": 7.678, "b": 4.799, "c": 11.316, "beta": 116.76}, "sites": [["Cu", "4e", 0.1773, 0.1661, 0.2478], ["Se", "4e", 0.2948, -0.0004, 0.6494], ["Se", "4e", 0.4231, 0.6716, 0.846], ["Cl", "4e", 0.0943, 0.0828, 0.8872]], "relaxed_in": "r²SCAN+rVV10", "starting_structure": "a calculated one from the Materials Project"}, "ground_state": {"method": "r²SCAN+rVV10", "program": "dft", "energy_above_hull_meV_per_atom": 0, "magnetic_order": "none"}, "notes_on_the_results": {"notes": ["The bands are r²SCAN's, corrected by a fit to HSE06's own levels at 48 k-points. Near the edges the fit misses a point that is left out of it by about 8 meV, on average.", "The bands have a gap of 1.52 eV, against a gap of 0.70 eV in r²SCAN with spin–orbit coupling.", "Within 0.3 eV of their bottom, the conduction bands have minima at Γ (one valley). Near the valence band's top the fit misses one of HSE06's own levels by 29 meV.", "The undoped values hang on the gap, and the coefficient above all on the assumption that electrons and holes have the same relaxation time. At 900 K they hold only for a perfect crystal, since a real one's defects can outnumber so few carriers. At 900 K the coefficient can be tens of μV/K off, since the sums count no state over 18 kT from the Fermi level. At 300 and 600 K the gap is too wide for the sums to give them.", "The highest power factor is sought among the dopings of 10¹⁷ to 10²¹ per cm³ that give the coefficient the carriers' own sign, and leave the Fermi level within 0.5 eV of the gap. At 300 K its coefficient is under 100 μV/K in size, so the carriers' own conduction of heat would leave a poor thermoelectric."]}, "run_times": {"this_property": ["r²SCAN single point (16 atoms, 24 k-points): 21 s on 4 vCPUs (AMD EPYC).", "r²SCAN single point (16 atoms, 96 k-points): 13 s on 16 vCPUs (AMD EPYC).", "r²SCAN single point with band energies, 3 runs (16 atoms, 72 k-points): from 10 s (bands at 21 k-points) to 20 s (bands at 120 k-points) on 16 vCPUs (AMD EPYC), summing to 41 s.", "r²SCAN+SOC single point with band energies, 6 runs (16 atoms, 48 k-points): from 28 s (bands at 6 k-points) to 71 s (bands at 66 k-points) on 16 vCPUs, summing to 4.5 min.", "Gaussian-process model of a hybrid's correction to the bands, 4 runs: 1 to 2 s each on 4 vCPUs (Intel Xeon), summing to 7 s.", "HSE06+SOC single point with band energies, 7 runs (16 atoms, 12 k-points, bands at 6 k-points, light settings): 98 s to 3.1 min each on 32 vCPUs (Intel Xeon), summing to 15 min.", "BoltzTraP2, band interpolation and Boltzmann transport (16 atoms, 16 bands, 241 irreducible k-points): 4 s on 4 vCPUs (Intel Xeon).", "BoltzTraP2, band interpolation and search for valleys (16 atoms, 16 bands, 241 irreducible k-points): 2 s on 4 vCPUs (Intel Xeon).", "Together these used 9.5 vCPU-hours."]}}